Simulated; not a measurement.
{"material": "amorphous Si₇₂Zn₂₈ oxide", "nominal_atomic_percent": {"O": 63.24, "Si": 26.47, "Zn": 10.29}, "how_its_cells_were_made": "The learned potential PET-MAD-S 1.6 cooled 6 melts of about 98 atoms (starting temperature 3900 to 4300 K) at 86 to 96 K/ps, with its pressure corrected to DFT's, to 45% of their starting temperature, and then to 300 K in a few ps. VASP, in r²SCAN+rVV10 without spin, then relaxed each glass's atoms and volume at 0 K. Springs kept the hot anions from pairing. So fast a quench leaves more disorder than a real glass has, and the composition may really crystallise or unmix.", "cell": "Number 4 of 6. One cell's values scatter about the glass's.", "atoms_in_the_cell": {"O": 62, "Si": 26, "Zn": 10}, "structure": {"method": "A learned potential's quench, last relaxed in r²SCAN+rVV10 by our DFT code.", "cubic_cell_side_angstrom": 11.055, "positions_angstrom": {"O": [[5.44, 8.45, 4.01], [0.1, 8.15, 7.79], [9.64, 10.91, 2.96], [4.29, 8.66, 8.83], [6.11, 3.4, 0.87], [1.11, 3.79, 10.42], [10.75, 0.82, 5.36], [0.28, 3.46, 6.13], [3.6, 3.7, 0.05], [0.74, 9.42, 2.01], [5.43, 10.04, 1.09], [1.89, 3.77, 1.99], [10.82, 5.14, 2.82], [8.04, 3.75, 10.09], [5.43, 10.98, 8.59], [7.81, 4.78, 6.61], [9.0, 8.96, 8.93], [4.29, 10.75, 3.3], [5.21, 2.15, 9.83], [4.15, 5.77, 2.01], [4.3, 1.91, 7.37], [8.48, 0.4, 10.06], [7.99, 9.87, 1.21], [0.14, 7.59, 3.8], [0.48, 2.64, 3.73], [8.3, 1.27, 4.69], [8.6, 2.54, 1.34], [4.82, 6.05, 5.1], [2.24, 9.72, 10.08], [2.2, 7.21, 9.03], [10.33, 2.82, 9.01], [8.01, 5.16, 1.19], [1.8, 9.46, 4.44], [2.0, 5.9, 0.55], [4.0, 9.87, 5.78], [9.99, 6.41, 9.48], [6.56, 9.09, 10.03], [2.5, 7.58, 2.65], [6.67, 6.18, 3.21], [7.23, 7.22, 5.42], [6.41, 8.86, 7.37], [2.15, 1.74, 5.75], [1.65, 10.34, 6.93], [9.04, 7.17, 2.45], [6.92, 2.04, 7.81], [9.43, 5.93, 4.84], [6.51, 0.89, 2.68], [5.96, 2.43, 4.85], [0.96, 5.84, 6.99], [6.32, 10.74, 4.97], [10.38, 9.82, 10.95], [8.95, 7.14, 7.13], [3.63, 7.82, 0.21], [6.8, 7.6, 1.04], [4.38, 1.42, 1.2], [9.29, 9.9, 5.5], [1.82, 2.05, 8.38], [0.98, 1.12, 10.54], [2.79, 4.0, 6.83], [2.39, 7.88, 6.44], [10.57, 10.95, 8.5], [1.81, 4.82, 4.49]], "Si": [[9.47, 0.16, 4.51], [5.51, 1.49, 8.4], [2.18, 4.3, 0.47], [7.71, 3.66, 0.63], [1.45, 4.6, 6.14], [3.13, 6.79, 1.34], [0.92, 4.09, 3.21], [4.99, 9.91, 4.52], [8.33, 6.14, 6.02], [9.73, 7.59, 8.47], [0.72, 2.41, 9.63], [3.08, 8.36, 9.83], [10.11, 6.45, 3.48], [1.32, 8.54, 3.2], [4.83, 2.68, 0.24], [0.64, 2.11, 5.25], [5.95, 6.95, 4.44], [9.57, 10.33, 9.65], [6.7, 9.15, 0.56], [5.73, 9.39, 8.68], [6.73, 1.16, 4.31], [7.57, 6.51, 1.92], [2.81, 2.39, 7.11], [2.47, 9.42, 5.92], [1.47, 7.26, 7.61], [5.13, 0.26, 2.02]], "Zn": [[1.08, 10.47, 0.43], [10.75, 10.08, 6.8], [1.5, 10.96, 8.8], [9.67, 4.61, 9.51], [6.84, 3.28, 6.26], [8.42, 0.7, 1.33], [7.74, 9.14, 6.23], [3.67, 5.49, 3.78], [8.44, 2.06, 9.13], [9.79, 9.32, 1.73]]}}, "density": {"method": "The volume that VASP's r²SCAN+rVV10 gave after the learned potential's quench.", "known_error": "It was 4% from the measured density (root mean square) in 45 oxide glasses and dense films.", "g_per_cm3": 2.92}, "thermal_conductivity": {"method": "Calculated by the harmonic theory of Allen and Feldman, in r²SCAN+rVV10 without spin, by our plane-wave PAW DFT code. That relaxed the cell's atoms again at its volume, to 0.003 eV/Å, and found its force constants by perturbation theory, at 500 eV and Γ. They were interpolated to 4×4×4 wavevectors, with the long-ranged forces of the Born charges. A mode's diffusivity sums its couplings to the others by the heat flux, and we gave that sum's delta function a Gaussian's standard deviation of 1.4 meV, which is four spacings of the lower half of the modes. The modes have Bose–Einstein statistics, and the structure is frozen at every temperature. Anharmonicity, the long free paths of sound waves, any electrons' heat and a film's interfaces are left out.", "known_error": "It usually reads low, and it failed its check on films. For about 55 bulk oxide glasses at room temperature, it gave a median 0.8 of the measured value, and 0.65 to 1.1 for eight in ten. About a quarter of those were measured as diffusivities, which we multiplied by our own heat capacities. For 19 oxide and nitride films the median was 0.8 too, but that range was 0.5 to 1.6, and it predicted the changes between one laboratory's films no better than assuming none. In–Zn and In–Ga–Zn oxides read 0.45 to 0.75, and no oxide of Hf or Zr could be checked. Other temperatures are nearly unchecked, and the cold values can be much lower still, as Si₃N₄'s was at 100 K.", "at_300_k_w_per_m_k": 0.813, "along_x_y_and_z_at_300_k_w_per_m_k": [0.721, 0.878, 0.839], "by_temperature_w_per_m_k": {"100 K": 0.437, "150 K": 0.584, "200 K": 0.686, "250 K": 0.758, "300 K": 0.813, "400 K": 0.887, "500 K": 0.934, "600 K": 0.965}}, "dielectric_response": {"method": "Perturbation theory in r²SCAN+rVV10 by our DFT code, on a shifted 2×2×2 mesh, with the ions' part from the harmonic modes at Γ. One soft mode can dominate that part in a cell.", "known_error": "These weren't themselves checked against measurements. In 356 oxide cells both constants were a median 2% above those of a method in VASP, whose static constant erred by about 25% against measured oxides. That one was 1.6 to 1.8 times too high for five of nine films with much La or Zr, and only 0.4 to 0.6 of the four highest measured constants, those of Nb₂O₅, SrTa₂O₆, LaLuO₃ and a bismuth borate.", "electronic_dielectric_constant": 2.45, "static_dielectric_constant": 6.33, "mean_born_charges_e": {"O": -1.67, "Si": 3.23, "Zn": 1.99}}, "run_times": ["r²SCAN+rVV10 relaxation, perturbation theory with a field and Allen–Feldman sums in our DFT code (98 atoms): 446 s on 16 vCPUs (AMD EPYC)."]}